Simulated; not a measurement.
{"series": "decomposition of an adsorbed fragment, as the site changes (reaction: GeH₂* → GeH* + H*; crystal: Si₀.₅Ge₀.₅; face: (001)-2×1; cover of the other sites: none; strain: that of growth on Si)", "what_changes": "the site", "about": "These values are gathered from the members' own records, and the series may have further members that aren't given here. A pair of members is compared in the methods that have both. The methods disagree on it if two put it in opposite orders, each by more than any stated margin, and it's otherwise too close to tell if one is within that margin. Signs are counted likewise. A percentage is null where the mean size is within the margin. Agreement between methods doesn't show that they're right.", "quantities": [{"quantity": "the barrier from the lowest earlier minimum on the surface to the saddle, in eV", "methods_and_checks": ["Plane-wave PAW DFT on slabs in the DFT code, with no zero-point terms. A learned potential proposed the structures, r²SCAN+rVV10 converged them, and any other method is a single point on those. This sort of step missed our check against measurements. Against a barrier that we estimated from the measured lifetime of SiH₃ on Si(001) and an assumed prefactor, with zero-point terms added and the lowest of our mechanisms, r²SCAN+rVV10 was 0.34 eV too low (36% of its size). On the same structures the error was 0.34 eV (37%) in HSE06-D3(BJ), 0.53 eV (56%) in rev-vdW-DF2, 0.40 eV (43%) in RPBE. RPBE has no dispersion term, so can put a state that dispersion binds, as it does a large adsorbed molecule, far too high. The methods' agreement is therefore also counted without it."], "members": [{"member": "bridging neighbouring atoms of two dimers in one row (Si and Si)", "note": "Its own record lists a doubt.", "r²SCAN+rVV10": 0.87, "HSE06-D3(BJ)": 0.94, "rev-vdW-DF2": 0.79, "RPBE": 0.85}, {"member": "bridging the two atoms of one dimer (Si and Si)", "note": "Its own record lists a doubt.", "r²SCAN+rVV10": 0.74, "HSE06-D3(BJ)": 0.88, "rev-vdW-DF2": 0.65, "RPBE": 0.7}], "agreement": {"margin": 0.03, "all methods but RPBE": {"on_each_member's_sign": {"agree": 2, "disagree": 0}, "on_each_pair's_order": {"agree": 1, "disagree": 0}}, "all methods": {"on_each_member's_sign": {"agree": 2, "disagree": 0}, "on_each_pair's_order": {"agree": 1, "disagree": 0}}, "HSE06-D3(BJ) against r²SCAN+rVV10": {"on_each_member's_sign": {"agree": 2, "disagree": 0}, "on_each_pair's_order": {"agree": 1, "disagree": 0}, "mean_difference": 0.105, "mean_absolute_difference_as_percent_of_the_mean_size": 13.0, "mean_absolute_difference_in_changes_between_members_as_percent_of_their_mean_size": 53.8}, "rev-vdW-DF2 against r²SCAN+rVV10": {"on_each_member's_sign": {"agree": 2, "disagree": 0}, "on_each_pair's_order": {"agree": 1, "disagree": 0}, "mean_difference": -0.085, "mean_absolute_difference_as_percent_of_the_mean_size": 10.6, "mean_absolute_difference_in_changes_between_members_as_percent_of_their_mean_size": 7.7}, "RPBE against r²SCAN+rVV10": {"on_each_member's_sign": {"agree": 2, "disagree": 0}, "on_each_pair's_order": {"agree": 1, "disagree": 0}, "mean_difference": -0.03, "mean_absolute_difference_as_percent_of_the_mean_size": 3.7, "mean_absolute_difference_in_changes_between_members_as_percent_of_their_mean_size": 15.4}}}, {"quantity": "the largest rise on the whole way from the reactants to the products, any desorption included, in eV", "methods_and_checks": ["Plane-wave PAW DFT on slabs in the DFT code, with no zero-point terms. A learned potential proposed the structures, r²SCAN+rVV10 converged them, and any other method is a single point on those. This sort of step missed our check against measurements. Against a barrier that we estimated from the measured lifetime of SiH₃ on Si(001) and an assumed prefactor, with zero-point terms added and the lowest of our mechanisms, r²SCAN+rVV10 was 0.34 eV too low (36% of its size). On the same structures the error was 0.34 eV (37%) in HSE06-D3(BJ), 0.53 eV (56%) in rev-vdW-DF2, 0.40 eV (43%) in RPBE. RPBE has no dispersion term, so can put a state that dispersion binds, as it does a large adsorbed molecule, far too high. The methods' agreement is therefore also counted without it."], "members": [{"member": "bridging neighbouring atoms of two dimers in one row (Si and Si)", "note": "Its own record lists a doubt.", "r²SCAN+rVV10": 0.87, "HSE06-D3(BJ)": 0.94, "rev-vdW-DF2": 0.79, "RPBE": 0.85}, {"member": "bridging the two atoms of one dimer (Si and Si)", "note": "Its own record lists a doubt.", "r²SCAN+rVV10": 0.74, "HSE06-D3(BJ)": 0.88, "rev-vdW-DF2": 0.65, "RPBE": 0.7}], "agreement": {"margin": 0.03, "all methods but RPBE": {"on_each_member's_sign": {"agree": 2, "disagree": 0}, "on_each_pair's_order": {"agree": 1, "disagree": 0}}, "all methods": {"on_each_member's_sign": {"agree": 2, "disagree": 0}, "on_each_pair's_order": {"agree": 1, "disagree": 0}}, "HSE06-D3(BJ) against r²SCAN+rVV10": {"on_each_member's_sign": {"agree": 2, "disagree": 0}, "on_each_pair's_order": {"agree": 1, "disagree": 0}, "mean_difference": 0.105, "mean_absolute_difference_as_percent_of_the_mean_size": 13.0, "mean_absolute_difference_in_changes_between_members_as_percent_of_their_mean_size": 53.8}, "rev-vdW-DF2 against r²SCAN+rVV10": {"on_each_member's_sign": {"agree": 2, "disagree": 0}, "on_each_pair's_order": {"agree": 1, "disagree": 0}, "mean_difference": -0.085, "mean_absolute_difference_as_percent_of_the_mean_size": 10.6, "mean_absolute_difference_in_changes_between_members_as_percent_of_their_mean_size": 7.7}, "RPBE against r²SCAN+rVV10": {"on_each_member's_sign": {"agree": 2, "disagree": 0}, "on_each_pair's_order": {"agree": 1, "disagree": 0}, "mean_difference": -0.03, "mean_absolute_difference_as_percent_of_the_mean_size": 3.7, "mean_absolute_difference_in_changes_between_members_as_percent_of_their_mean_size": 15.4}}}, {"quantity": "the reaction energy, in eV", "methods_and_checks": ["Plane-wave PAW DFT on slabs in the DFT code, with no zero-point terms. A learned potential proposed the structures, r²SCAN+rVV10 converged them, and any other method is a single point on those. This sort of step missed our check against measurements. Against a barrier that we estimated from the measured lifetime of SiH₃ on Si(001) and an assumed prefactor, with zero-point terms added and the lowest of our mechanisms, r²SCAN+rVV10 was 0.34 eV too low (36% of its size). On the same structures the error was 0.34 eV (37%) in HSE06-D3(BJ), 0.53 eV (56%) in rev-vdW-DF2, 0.40 eV (43%) in RPBE. RPBE has no dispersion term, so can put a state that dispersion binds, as it does a large adsorbed molecule, far too high. The methods' agreement is therefore also counted without it."], "members": [{"member": "bridging neighbouring atoms of two dimers in one row (Si and Si)", "note": "Its own record lists a doubt.", "r²SCAN+rVV10": -0.44, "HSE06-D3(BJ)": -0.37, "rev-vdW-DF2": -0.34, "RPBE": -0.23}, {"member": "bridging the two atoms of one dimer (Si and Si)", "note": "Its own record lists a doubt.", "r²SCAN+rVV10": -0.36, "HSE06-D3(BJ)": -0.24, "rev-vdW-DF2": -0.33, "RPBE": -0.27}], "agreement": {"margin": 0.03, "all methods but RPBE": {"on_each_member's_sign": {"agree": 2, "disagree": 0}, "on_each_pair's_order": {"agree": 0, "disagree": 0, "too_close_to_tell": 1}}, "all methods": {"on_each_member's_sign": {"agree": 2, "disagree": 0}, "on_each_pair's_order": {"agree": 0, "disagree": 1}}, "HSE06-D3(BJ) against r²SCAN+rVV10": {"on_each_member's_sign": {"agree": 2, "disagree": 0}, "on_each_pair's_order": {"agree": 1, "disagree": 0}, "mean_difference": 0.095, "mean_absolute_difference_as_percent_of_the_mean_size": 23.8, "mean_absolute_difference_in_changes_between_members_as_percent_of_their_mean_size": 62.5}, "rev-vdW-DF2 against r²SCAN+rVV10": {"on_each_member's_sign": {"agree": 2, "disagree": 0}, "on_each_pair's_order": {"agree": 0, "disagree": 0, "too_close_to_tell": 1}, "mean_difference": 0.065, "mean_absolute_difference_as_percent_of_the_mean_size": 16.2, "mean_absolute_difference_in_changes_between_members_as_percent_of_their_mean_size": 87.5}, "RPBE against r²SCAN+rVV10": {"on_each_member's_sign": {"agree": 2, "disagree": 0}, "on_each_pair's_order": {"agree": 0, "disagree": 1}, "mean_difference": 0.15, "mean_absolute_difference_as_percent_of_the_mean_size": 37.5, "mean_absolute_difference_in_changes_between_members_as_percent_of_their_mean_size": 150.0}}}]}